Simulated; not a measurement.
{"formula": "Pt5Ga2Al", "space_group": "Pbam", "property": "electric field gradients and quadrupole couplings", "method": {"name": "r²SCAN", "program": "dft", "known_error": "These runs use's own PAW data, which differ from the ground state's."}, "notes": ["The gradients are for atoms at rest. Vzz is the tensor's principal value of largest size. A coupling is the size of eQVzz/h, for the isotope's tabulated quadrupole moment Q (Stone, IAEA, INDC(NDS)-0833, 2021). A site's number counts its element's sites in the structure's order.", "Spin–orbit coupling is left out, which can move the gradients at and beside Pt. In our tests it moved some heavy elements' by next to nothing, and Bi's in Bi₂Se₃ by over half."], "caution": "Some of these results are doubtful; see the notes after them.", "structure": {"cell": {"a": 5.454, "b": 10.924, "c": 3.965}, "sites": [["Pt", "2a", 0, 0, 0], ["Pt", "4g", 0.0712, 0.2719, 0], ["Pt", "4h", 0.2083, 0.6066, 0.5], ["Ga", "4h", 0.179, 0.8599, 0.5], ["Al", "2c", 0, 0.5, 0]], "relaxed_in": "r²SCAN", "starting_structure": "a calculated one from the Alexandria database"}, "values": {"sites": {"Pt1": {"Vzz_1e21_V_per_m2": 18.7, "asymmetry": 0.57, "Vzz_axis": "at 49° to its shortest bond (to Ga)"}, "Pt2": {"Vzz_1e21_V_per_m2": -13.9, "asymmetry": 0.16, "Vzz_axis": "at 55° to its shortest bond (to Al)"}, "Pt3": {"Vzz_1e21_V_per_m2": -12.5, "asymmetry": 0.98}, "Ga": {"Vzz_1e21_V_per_m2": 4.53, "asymmetry": 0.23, "isotope": "69Ga", "quadrupole_coupling_size_MHz": 18.7, "highest_NQR_line_MHz": 9.46}, "Al": {"Vzz_1e21_V_per_m2": -2.22, "asymmetry": 0.88, "isotope": "27Al", "quadrupole_coupling_size_MHz": 7.85, "highest_NQR_line_MHz": 2.12}}}, "ground_state": {"method": "r²SCAN", "program": "dft", "energy_above_hull_meV_per_atom": 23, "magnetic_order": "none"}, "notes_on_the_results": {"notes": ["By Löwdin's projections in the DFT code, Pt1's d orbitals hold 9.06 electrons, and dxy + dx²−y² − (dxz + dyz)/2 − dz² is −0.05, with z along the axis of Vzz; Pt2's d orbitals hold 9.05 electrons, and dxy + dx²−y² − (dxz + dyz)/2 − dz² is +0.01, with z along the axis of Vzz; Pt3's d orbitals hold 9.04 electrons, and dxy + dx²−y² − (dxz + dyz)/2 − dz² is +0.01, with z along the axis of Vzz. These counts move charge from anions to cations, so they compare only between sites with like neighbours, and to about 0.03 electron. A positive imbalance makes Vzz more positive, but uneven p orbitals, which aren't counted, often outweigh it.", "The gradient at Pt1, Pt2 and Pt3 is what is left of large parts that cancel.", "At Ga and Al, a coarser mesh of k-points may change the gradient by up to a quarter, or by 0.04 × 10²¹ V/m² where it is small.", "We haven't compared a gradient at Pt1, Pt2 and Pt3 with measurement, so the known error doesn't cover it.", "Where the asymmetry is near 1, Vzz's sign and axis say little."]}, "run_times": {"this_property": ["r²SCAN single point with electric field gradients (16 atoms, 800 k-points): 2.5 min on 4 vCPUs (Intel Xeon).", "r²SCAN single point with electric field gradients on a coarser k-mesh as a check (16 atoms, 378 k-points): 1.8 min on 4 vCPUs (Intel Xeon).", "r²SCAN single point (16 atoms, 378 k-points): 11 s on 16 vCPUs (AMD EPYC).", "Together these used 20 vCPU-minutes."]}}